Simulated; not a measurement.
{"series": "Knocking Hf, kicked with all its shared ligands, off monoclinic HfO₂, along the normal", "what_changes": "the face and its ending, and with them the slab", "about": "These values are gathered from the members' own records, and the series may have further members that aren't given here. A pair of members is compared in the methods that have both. The methods disagree on it if two put it in opposite orders, each by more than any stated margin, and it's otherwise too close to tell if one is within that margin. Signs are counted likewise. A percentage is null where the mean size is within the margin. Agreement between methods doesn't show that they're right.", "quantities": [{"quantity": "the least kick that takes it off, in eV", "methods_and_checks": ["Molecular dynamics in r²SCAN in VASP, on few k-points, with each threshold found to within 3%. Where surfaces are compared, each has one site, chosen for its few bonds to the host, and beside a foreign atom if any is. It needn't be the easiest site. A group's atoms all get the same velocity, and the threshold for a recoil of just one of them could be quite different. A sample was searched again in other functionals. Three thresholds in r²SCAN were checked against electron-beam damage. A threshold's largest part is the energy to free an atom, which was checked by 24 elements' cohesive energies, without zero-point or spin–orbit terms. In r²SCAN those are a mean of 0.36 eV (6%) off, and the differences between elements 0.51 eV (25%), of which 94% have the right sign. The three thresholds meet the marks that were set beforehand, and those differences miss theirs, of 20%. Neither check has a surface of this sort, so it's unchecked."], "members": [{"member": "chlorinated monoclinic HfO₂(-111), with 2.3 terminal Cl and 6.9 bridging Cl per nm²: HfCl₃ from atom 105, with 9 bonds to Hf and O", "note": "Its own record lists doubts.", "r²SCAN": 16.8}, {"member": "fluorinated monoclinic HfO₂(-111), with 18.3 F per nm²: HfF₅ from atom 111, with 10 bonds to Hf and O", "note": "HfF₄ leaves. Its own record lists doubts.", "r²SCAN": 11.2}, {"member": "fluorinated monoclinic HfO₂(001), with 7.6 bridging F per nm²: HfF₂ from atom 88, with 6 bonds to Hf and O", "note": "HfF₂O leaves. Its own record lists doubts.", "r²SCAN": 15.2}]}, {"quantity": "the frozen removal energy, in eV", "methods_and_checks": ["In VASP, on few k-points. The energy to take the kicked atoms far away with every atom frozen, theirs and the slab's, as single points on the r²SCAN structure. The slab and the free atoms are each neutral, and each the lowest that a few starting spins led to. The other methods start from r²SCAN's electronic states, and only rVV10 has long-range dispersion. Nothing relaxes, so it's more than a desorption energy. It can't be measured."], "members": [{"member": "chlorinated monoclinic HfO₂(-111), with 2.3 terminal Cl and 6.9 bridging Cl per nm²: HfCl₃ from atom 105, with 9 bonds to Hf and O", "note": "Its own record lists doubts.", "r²SCAN": 15.31, "r²SCAN+rVV10": 16.21, "PBEsol": 14.93, "RPBE": 11.65, "HSE06": 15.21}, {"member": "fluorinated monoclinic HfO₂(-111), with 18.3 F per nm²: HfF₅ from atom 111, with 10 bonds to Hf and O", "note": "Its own record lists doubts.", "r²SCAN": 19.29, "r²SCAN+rVV10": 20.03, "PBEsol": 18.27, "RPBE": 14.98, "HSE06": 18.88}, {"member": "fluorinated monoclinic HfO₂(001), with 7.6 bridging F per nm²: HfF₂ from atom 88, with 6 bonds to Hf and O", "note": "Its own record lists doubts.", "r²SCAN": 17.64, "r²SCAN+rVV10": 18.12, "PBEsol": 17.31, "RPBE": 14.77, "HSE06": 17.38}], "agreement": {"margin": 0.1, "all methods": {"on_each_member's_sign": {"agree": 3, "disagree": 0}, "on_each_pair's_order": {"agree": 3, "disagree": 0}}, "r²SCAN+rVV10 against r²SCAN": {"on_each_member's_sign": {"agree": 3, "disagree": 0}, "on_each_pair's_order": {"agree": 3, "disagree": 0}, "mean_difference": 0.707, "mean_absolute_difference_as_percent_of_the_mean_size": 4.1, "mean_absolute_difference_in_changes_between_members_as_percent_of_their_mean_size": 10.6}, "PBEsol against r²SCAN": {"on_each_member's_sign": {"agree": 3, "disagree": 0}, "on_each_pair's_order": {"agree": 3, "disagree": 0}, "mean_difference": -0.577, "mean_absolute_difference_as_percent_of_the_mean_size": 3.3, "mean_absolute_difference_in_changes_between_members_as_percent_of_their_mean_size": 17.3}, "RPBE against r²SCAN": {"on_each_member's_sign": {"agree": 3, "disagree": 0}, "on_each_pair's_order": {"agree": 3, "disagree": 0}, "mean_difference": -3.61, "mean_absolute_difference_as_percent_of_the_mean_size": 20.8, "mean_absolute_difference_in_changes_between_members_as_percent_of_their_mean_size": 36.2}, "HSE06 against r²SCAN": {"on_each_member's_sign": {"agree": 3, "disagree": 0}, "on_each_pair's_order": {"agree": 3, "disagree": 0}, "mean_difference": -0.257, "mean_absolute_difference_as_percent_of_the_mean_size": 1.5, "mean_absolute_difference_in_changes_between_members_as_percent_of_their_mean_size": 7.8}}}]}